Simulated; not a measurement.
{"guest": "Br", "face": "tetragonal WSi₂(112)", "about": "Br in place of W, from the face inwards. That bears on whether it gathers at the face of a growing film of WSi2, or is buried in it. The face was cut from the crystal with a = 3.23, c = 7.86 Å, with Si outermost. Its outer atoms shift off their symmetric places, in patterns that lie within 0.02 eV a cell of one another.", "method": "Plane-wave PAW DFT in VASP 6.6.1, with its usual datasets at 450 eV. rev-vdW-DF2 made the structures, from the proposals of the learned potential PET-MAD. RPBE, BEEF-vdW and r²SCAN+rVV10 are single points on those, with all lengths scaled to each one's own lattice. The face is an ideal one, in a small cell with no other defect, and energies are electronic unless they say otherwise. The slab is W20Si48, 10.4 Å thick with its lowest 20 atoms held, in a cell of 0.83 nm² by 24 Å. Its k-mesh is 3×2 shifted for structures and 4×4 shifted for energies, which are extrapolated from a Gaussian smearing of 0.2 eV, and have a dipole correction. The slab's runs have no spin, and each state was tested for a magnet from one start in rev-vdW-DF2. Against rev-vdW-DF2's, lengths are +0.5% in RPBE, +0.0% in BEEF-vdW, -0.6% in r²SCAN+rVV10. The guest is counted from HBr less ½ H2, in the gas, and the atom that it replaces from solid W, which needn't be in equilibrium with this compound.", "search": "One W atom was replaced in each of 3 of its planes. At each site, PET-MAD relaxed 32 starts up to 1.5 Å off the site, and DFT the lowest one or two that stayed within 2.4 Å of it and left the other atoms on theirs. Any structure in which whole planes of the film had slid was set aside, even if lower, since these values are for the unfaulted film. The guest may be lower between the atoms, on top of the face, or where a neighbour has filled the site, none of which is sought here, and nor is any barrier.", "known_errors": ["Our check against measurements, mostly quoted ones, had only lone atoms in pure metals, with no halogen and only two on a lattice site. It added the interstitials' zero-point energies. For the deepest H's energy against the enthalpy of solution in the bulk, in 14 cases (H), rev-vdW-DF2 was off by a mean 0.11 eV (24% of their mean size), and by 21% in the changes between them, which met our mark. The first figure is 42% in RPBE, 52% in BEEF-vdW and 23% in r²SCAN+rVV10. For the face's state against the deepest, beside the enthalpy of segregation, in 15 cases (C, S, Si and H), rev-vdW-DF2 was off by a mean 0.29 eV (23% of their mean size), and by 56% in the changes between them, which missed our mark. The first figure is 25% in RPBE, 25% in BEEF-vdW and 30% in r²SCAN+rVV10. Those on a lattice site were off by 0.70 eV (50%) and 0.75 eV (79%), against measurements that we had marked beforehand as weak.", "In random samples, the differences between a case's states and tops moved by a mean 0.01 eV (1% of their mean size) and at most 0.10 eV, in 174 cases, with two more k-points each way in rev-vdW-DF2. Lone atoms' formation energies then moved by a mean 0.01 eV (1% of their mean size) and at most 0.14 eV, in 171 cases. The Bader charges' grid wasn't tested.", "Our DFT code, a second code with its own datasets, differed on the energies between states and tops by a mean 0.02 eV (1% of their mean size) and at most 0.14 eV, in 122 cases, and in r²SCAN+rVV10 by a mean 0.02 eV (1% of their mean size) and at most 0.15 eV, in 122 cases. It didn't repeat the formation energies.", "On lattice sites, a larger slab moved those differences in rev-vdW-DF2 by a mean 0.11 eV (13% of their mean size) and at most 0.53 eV, in 18 cases, and the formation energies by a mean 0.09 eV (5% of their mean size) and at most 0.59 eV, in 20 cases.", "Between the atoms, a larger slab moved those differences in rev-vdW-DF2 by a mean 0.08 eV (4% of their mean size) and at most 0.37 eV, in 9 cases, and the formation energies by a mean 0.05 eV (4% of their mean size) and at most 0.20 eV, in 9 cases.", "With three times the starts, on the same potential, 1 of 119 states and 1 of 15 tops were new or over 0.05 eV lower."], "sites": [{"site_under_the_outermost_atoms_Å": 1.2, "outcome": "No minimum was found with the guest on that site. DFT's starts ended 2 with the guest over 2.4 Å from the site."}, {"site_under_the_outermost_atoms_Å": 3.1, "the_guest_lies": "beside or over the vacancy, rather than in it", "formation_energy_eV": {"rev-vdW-DF2": 5.36, "RPBE": 6.16, "BEEF-vdW": 6.01, "r²SCAN+rVV10": 6.26, "range": "0.90 eV, 15% of their mean size", "signs": "agree"}, "energy_over_that_at_5.1_Å_eV": {"rev-vdW-DF2": -1.2, "RPBE": -1.18, "BEEF-vdW": -1.22, "r²SCAN+rVV10": -1.34, "range": "0.16 eV, 13% of their mean size", "signs": "agree"}, "in_rev-vdW-DF2": {"move_off_the_site_Å": 0.87, "height_over_the_clean_face's_outermost_atoms_Å": -2.39, "nearest_neighbours_Å": {"Si": [2.42, 2.48, 2.61, 2.85, 2.88, 2.94], "W": [2.66]}, "bader_charge_e": -0.65, "largest_move_of_a_film_atom_Å": 0.84, "it_and_its_neighbours_Å": "Br 0.00 0.00 -2.39; Si -2.21 -0.97 -2.51; Si 0.37 0.49 0.01; Si 0.29 -2.04 -0.78; W -1.94 1.40 -1.23; Si 2.72 -0.82 -2.51; Si -2.01 1.48 -3.83; Si 0.31 -1.98 -4.53"}}, {"site_under_the_outermost_atoms_Å": 5.1, "the_guest_lies": "in the site", "formation_energy_eV": {"rev-vdW-DF2": 6.57, "RPBE": 7.34, "BEEF-vdW": 7.24, "r²SCAN+rVV10": 7.6, "range": "1.03 eV, 14% of their mean size", "signs": "agree"}, "in_rev-vdW-DF2": {"move_off_the_site_Å": 0.8, "height_over_the_clean_face's_outermost_atoms_Å": -5.08, "nearest_neighbours_Å": {"Si": [2.42, 2.43, 2.43, 2.76, 2.78, 2.86, 2.91], "W": [2.7]}, "bader_charge_e": -0.76, "largest_move_of_a_film_atom_Å": 0.49, "it_and_its_neighbours_Å": "Br 0.00 0.00 -5.08; Si -0.56 -1.81 -6.58; Si 2.14 -0.49 -4.04; Si -0.39 -1.87 -3.57; W 1.82 -0.48 -7.02; Si -0.47 0.64 -7.73; Si 1.95 1.87 -5.72; Si -0.42 0.70 -2.34; Si -2.79 -0.45 -4.38"}}], "doubts": ["Some of these results are doubtful; see the notes after them."], "notes_on_the_results": {"doubts": ["The state at 3.1 Å isn't the lowest that was found. A structure with one of the film's atoms moved by over 1.5 Å lies 2.33 eV lower, in rev-vdW-DF2 on the structures' mesh, and such structures weren't sought for themselves.", "The state at 5.1 Å isn't the lowest that was found. A structure with one of the film's atoms moved by over 1.5 Å lies 0.59 eV lower, in rev-vdW-DF2 on the structures' mesh, and such structures weren't sought for themselves."]}, "run_times": ["rev-vdW-DF2 single points on a crystal at several volumes in VASP, 2 runs (1 to 3 atoms): 327 to 403 s each on 16 vCPUs (AMD EPYC, Intel Xeon).", "RPBE single points on a crystal at several volumes in VASP, 2 runs (1 to 3 atoms): 21 to 76 s each on 16 vCPUs (AMD EPYC, Intel Xeon).", "BEEF-vdW single points on a crystal at several volumes in VASP, 2 runs (1 to 3 atoms): 228 to 552 s each on 16 vCPUs (AMD EPYC, Intel Xeon).", "r²SCAN+rVV10 single points on a crystal at several volumes in VASP, 2 runs (1 to 3 atoms): 94 to 250 s each on 16 vCPUs (AMD EPYC).", "a search with the learned potential PET-MAD, 4 runs (68 atoms): 53 to 108 s each on 16 vCPUs (AMD EPYC, Intel Xeon).", "rev-vdW-DF2 relaxation of a slab in VASP, with the learned potential PET-MAD choosing the steps, 10 runs (68 atoms): 532 to 2,251 s each on 16 vCPUs (AMD EPYC, Intel Xeon).", "rev-vdW-DF2 single point on a slab in VASP, with Bader's charges by critic2, 4 runs (68 atoms): 428 to 732 s each on 16 vCPUs (AMD EPYC, Intel Xeon).", "RPBE, BEEF-vdW and r²SCAN+rVV10 single points on a slab in VASP, 3 runs (68 atoms): 2,454 to 3,320 s each on 16 vCPUs (AMD EPYC, Intel Xeon).", "rev-vdW-DF2 test for spin in VASP, 3 runs (68 atoms): 908 to 1,015 s each on 16 vCPUs (AMD EPYC, Intel Xeon).", "rev-vdW-DF2 relaxation of a molecule, and its single points in four functionals, in VASP, 2 runs (2 atoms): 132 to 145 s each on 16 vCPUs (AMD EPYC)."]}